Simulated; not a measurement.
{"formula": "CuFe2O4", "space_group": "Imma", "property": "relaxed structure and ground state", "method": {"name": "r²SCAN+D3", "program": "dft", "in_general": "The crystal is relaxed with density functional theory in a plane-wave PAW code, using r²SCAN+D3, with spin. That is r²SCAN, a meta-GGA functional, with the D3(BJ) correction for dispersion forces. DFT starts from a learned potential's guess (PET-MAD or PET-OMat) where that lies near the starting structure, and from the starting structure too where the guess goes far. A few collinear magnetic orders are tried wherever a moment survives, and the relaxation keeps the starting symmetry unless such an order lowers it. All this is at 0 K, for perfectly ordered crystals, without zero-point energy, spin–orbit coupling or a Hubbard U. D3 adds an attraction between pairs of atoms, whose strength goes by their elements and their numbers of neighbours. It is used with Becke–Johnson damping and without its three-body term. D4 has one, but its pair terms differ too, since they depend on charges and have other fitted numbers. In the binding between layers, chains or molecules, that difference outweighed the triples in about half of 38 crystals that we compared. For some elements the pairs' strength can change abruptly with the number of neighbours, which put steps of up to 75 meV per atom in the energies of their measured crystals as we scaled the cells. Such steps turned up with Cr, Mn, Fe, Co, Ni, Ge, Mo, Tc, Ru, Pd, In, Sn, W, Re, Tl and Pb, though seldom with some of them.", "caveats": ["r²SCAN binds monovalent Cu in oxides too weakly against divalent Cu and the metal, by about 0.1 eV for each Cu atom in our test against measurement. So it makes Cu₂O unstable against CuO and Cu, though the real one is stable.", "CuFe₂O₄ is a mostly inverse spinel, cubic when quenched and tetragonal when cooled slowly, with Cu and Fe mixed on the octahedral sites. This is an ordered model of the wholly inverse one, in Imma."]}, "notes": ["r²SCAN binds monovalent Cu in oxides too weakly against divalent Cu and the metal, by about 0.1 eV for each Cu atom in our test against measurement. So it makes Cu₂O unstable against CuO and Cu, though the real one is stable.", "The dispersion term of r²SCAN+D3 can change abruptly with an atom's number of neighbours. As we scaled measured crystals' cells, this put steps of up to 43 meV per atom in the energies of some with Fe. We didn't check this crystal or its elements' references for such a step. One could make its cell and energy wrong."], "caution": "Some of these results are doubtful; see the notes after them.", "values": {"volume_Å3_per_atom": 10.37, "density_g_per_cm3": 5.47, "formation_energy_eV_per_atom": -1.412, "band_gap_eV": 0.54, "least_direct_gap_eV": 0.59, "magnetic_order": "ferrimagnetic", "net_spin_moment_μB_per_formula_unit": 1.0, "largest_atomic_spin_moment_μB": 3.79}, "structure": {"cell": {"a": 5.758, "b": 5.732, "c": 8.795}, "sites": [["Cu", "4a", 0, 0, 0], ["Fe", "4c", 0.25, 0.25, 0.25], ["Fe", "4e", 0, 0.25, 0.6113], ["O", "8h", 0, 0.0134, 0.2663], ["O", "8i", 0.2323, 0.25, 0.0139]], "relaxed_in": "r²SCAN+D3", "starting_structure": "a guess, made by putting its elements into the structure of NiFe2O4 from the Materials Project", "before_relaxation": {"space_group": "Imma", "cell": {"a": 5.936, "b": 5.939, "c": 8.341}, "sites": [["Cu", "4a", 0, 0, 0], ["Fe", "4c", 0.25, 0.25, 0.25], ["Fe", "4e", 0, 0.25, 0.6225], ["O", "8h", 0, 0.0135, 0.2477], ["O", "8i", 0.2404, 0.25, 0.0084]]}}, "notes_on_the_results": {"notes": ["Relaxed CuFe₂O₄: space group Imma, 14 atoms in the primitive cell, 10.37 Å³ per atom, 5.47 g/cm³", "Neighbours: Cu has 6 O (4 at 1.96 and 2 at 2.34 Å) [CuO₆ octahedron, uneven bonds, angles 85 to 95°]. Fe1 has 6 O (4 at 1.98 and 2 at 2.08 Å) [FeO₆ octahedron, angles 86 to 94°]. Fe2 has 4 O (2 at 1.85 and 2 at 1.89 Å) [FeO₄ tetrahedron]. O1 has 3 Fe (1 at 1.85 and 2 at 1.98 Å) and 1 Cu at 2.34 Å. O2 has 2 Fe at 1.89 and 2.08 Å and 2 Cu at 1.96 Å. The shortest Cu–Cu distance is 2.87 Å, Fe–Fe 2.88 Å and Cu–Fe 2.99 Å.", "Formation energy: −1.412 eV per atom, from fcc Cu (space group Fm-3m), ferromagnetic bcc Fe (space group Im-3m) and O₂ molecules.", "D3's coefficients for Fe aren't steady in this crystal. As its lengths go from 85% to 102%, their change moves D3's energy by 23 meV per atom, by the program s-dftd3. In our tests of HSE06+D3, crystals in which it moved by over 8 meV per atom typically came out 2% larger in volume than in r²SCAN+rVV10, and others 3% smaller. So this cell and its energy may be false.", "Magnetism: ferrimagnetic, with a net moment of 1.00 μB per formula unit (μ₀M = 0.161 T). Spins are parallel out to 2.99 Å, and opposed in all of the Cu–Fe2 pairs at 3.36 Å and in all of the Fe1–Fe2 pairs at 3.43 Å. The moments within atomic spheres, whose radii are about 0.4 of each atom's shortest bond and so grow with it, are Cu 0.61, Fe1 3.79, Fe2 −3.51, O1 0.06, O2 0.09 μB.", "This is the lowest state found from 28 collinear starts. On the structure relaxed from parallel spins, rougher runs with fewer k-points give the states these energies in meV per Cu or Fe atom, by the share of pairs that are opposed: this order (none of Fe1–Fe1 at 2.92 Å, none of Fe2–Fe2 at 3.44 Å, all of Fe1–Fe2 at 3.46 Å and none of Fe2–Fe2 at 3.85 Å), −201; none of Fe1–Fe1 at 2.92 Å, all of Fe2–Fe2 at 3.44 Å, 2/3 of Fe1–Fe2 at 3.46 Å and none of Fe2–Fe2 at 3.85 Å, −137; none of Fe1–Fe1 at 2.92 Å, half of Fe2–Fe2 at 3.44 Å, 2/3 of Fe1–Fe2 at 3.46 Å and all of Fe2–Fe2 at 3.85 Å, −127; all of Fe1–Fe1 at 2.92 Å, none of Fe2–Fe2 at 3.44 Å, half of Fe1–Fe2 at 3.46 Å and all of Fe2–Fe2 at 3.85 Å, −121; parallel on Fe1 and Fe2 with Cu opposed, 0. With each relaxed and with the full k-points, this state lies 217 meV per Cu or Fe atom below the state whose large Fe spins are parallel. The list leaves out further states, from −174 up.", "Band gap (r²SCAN+D3): 0.54 eV, indirect, from a point near k = (0.39, 0, 0) to Γ. Both edges belong to the minority spin. The least direct gap within one spin is 0.59 eV, at Γ. Here k is in the reciprocal axes of the conventional cell."], "on_the_method": {"caveats": ["D3's coefficients for Fe aren't steady in this crystal. As its lengths go from 85% to 102%, their change moves D3's energy by 23 meV per atom, by the program s-dftd3. In our tests of HSE06+D3, crystals in which it moved by over 8 meV per atom typically came out 2% larger in volume than in r²SCAN+rVV10, and others 3% smaller. So this cell and its energy may be false.", "D3's coefficients change steeply with this crystal's size, which may have given it a false cell, energy, modulus or magnetic order."]}}, "run_times": {"this_calculation": ["The learned potential PET-OMat, first guess at the structure, which DFT may not use (14 atoms): 7 s on 4 vCPUs (AMD EPYC).", "r²SCAN+D3 single point, 21 runs: from 6 s to 35 s (both of those: 14 atoms, 72 k-points, spin-polarised, light settings) on 4 vCPUs, summing to 5.6 min.", "r²SCAN+D3 single point, 12 runs (spin-polarised): from 7 s to 37 s (both of those: 28 atoms, 64 k-points, light settings) on 16 vCPUs, summing to 3.2 min.", "r²SCAN+D3 relaxation (14 atoms, 5×5×5 k-mesh, spin-polarised, 6 steps): 46 s on 16 vCPUs (Intel Xeon).", "r²SCAN+D3 single point (14 atoms, 72 k-points, spin-polarised, light settings): 12 s on 4 vCPUs (AMD EPYC).", "r²SCAN+D3 relaxation (14 atoms, 5×5×5 k-mesh, spin-polarised, 6 steps): 6 s on 16 vCPUs (AMD EPYC).", "r²SCAN+D3 single point with band energies, 2 runs (14 atoms, 300 k-points, spin-polarised): 12 s (bands at 19 k-points) and 19 s (bands at 143 k-points) on 16 vCPUs (Intel Xeon).", "s-dftd3, D3 dispersion energies at several volumes (14 atoms): 1 s on 4 vCPUs (AMD EPYC).", "Together these used 98 vCPU-minutes."]}}